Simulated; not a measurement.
{"formula": "La2Mg3Co2", "space_group": "C2/m", "property": "magnetic ground state among collinear orders", "method": {"name": "r²SCAN", "program": "dft", "known_error": "On metals of V to Ni other than oxides and halides in our tests, it told rightly whether a magnet has a net moment or is an antiferromagnet in 82 of 96, made strong magnets' net moments 14% too large on average, and gave moments to 13 of 22 that have no magnetic order. Its competing phases and elements may have used any of our builds. Put on one zero, their energies agreed within 0.13 meV per atom in nine of ten, but about one magnetic run in fifty ended in another state."}, "notes": ["The moments are spins alone, and a site's is that within a sphere whose radius is about 0.4 of its atom's shortest bond.", "A label such as Mg1 counts that element's sites, in the structure's order.", "r²SCAN puts the magnetic metals Cr, Fe and Co too low in energy beside many of their compounds, so one that has been made can seem unstable, most of all where that element is among its competing phases.", "Plain r²SCAN's moments in the antiferromagnetic metals that we tested were about right where the measured ones are large, but 1 to 2 μB too high where those are about 2 μB or less. Plain r²SCAN also gives moments, small or large, to many metals that have no magnetic order."], "caution": "Some of these results are doubtful; see the notes after them.", "values": {"magnetic_order": "antiferromagnetic", "kind_of_order_is_decided_in_this_method": true, "net_moment_μB_per_formula_unit": 0.0, "site_moments_μB": {"La": [0.07, -0.07], "Mg1": [0.03, -0.03], "Co": [1.54, -1.54]}, "list_of_orders": [{"order": "the ground state's order (spins opposed in none of the Co–Co pairs at 2.23 Å, all at 4.44 Å, half at 5.03 Å and none at 5.63 Å)", "energy_meV_per_magnetic_atom": -53}, {"order": "spins opposed in none of the Co–Co pairs at 2.23 Å, all at 4.44 Å, half at 5.03 Å and all at 5.63 Å", "energy_meV_per_magnetic_atom": -24}, {"order": "parallel spins", "energy_meV_per_magnetic_atom": 0}, {"order": "spins opposed in none of the Co–Co pairs at 2.23 Å, none at 4.44 Å, all at 5.03 Å and all at 5.63 Å", "energy_meV_per_magnetic_atom": 1.5}, {"order": "spins opposed in all of the Co–Co pairs at 2.23 Å, all at 4.44 Å, half at 5.03 Å and none at 5.63 Å (1.2 μB on Co)", "energy_meV_per_magnetic_atom": 130}]}, "structure": {"cell": {"a": 10.419, "b": 4.33, "c": 7.346, "beta": 97.01}, "sites": [["La", "4i", 0.3689, 0, 0.6396], ["Mg", "2a", 0, 0, 0], ["Mg", "4i", 0.3278, 0, 0.1381], ["Co", "4i", 0.0661, 0, 0.6307]], "relaxed_in": "r²SCAN", "starting_structure": "a calculated one from the Alexandria database"}, "ground_state": {"method": "r²SCAN", "program": "dft", "energy_above_hull_meV_per_atom": 109}, "notes_on_the_results": {"notes": ["By their coarse meshes of k-points, the list's energies can be several meV off.", "Spins are parallel out to 2.22 Å, and opposed in all of the Co–Co pairs at 4.33 Å and in all at 4.87 Å. The spins form alternating (110) layers, 4.0 Å apart.", "This is the lowest state found from 13 collinear starts. The list's distances and energies, per Co, are from rougher runs with fewer k-points, on the structure relaxed from parallel spins. With the two compared states relaxed and with the full k-points, this state lies 63 meV per Co below parallel spins. The list leaves out further states, from +2.3 up."]}}